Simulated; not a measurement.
{"formula": "Sr3Al2N4", "space_group": "C2/c", "property": "infrared spectrum", "method": {"name": "r²SCAN, from the harmonic vibrations at Γ and the Born charges", "program": "dft", "known_error": "In our tests of r²SCAN on 200 measured infrared and Raman lines of 41 crystals, half of the frequencies were within 1.6% and nine in ten within 7%, soft ones worst, but no intensity was compared with a measurement."}, "notes": ["By symmetry, the optical modes are 13Ag + 14Bg, seen in Raman spectra alone; and 12Au + 12Bu, seen in infrared spectra alone.", "Only a few kinds of bond are examined in naming a mode's motion, so it may also stretch others.", "The lines are at their harmonic, transverse frequencies. Stability away from Γ wasn't calculated. Intensities are areas, averaged over directions and for a mole of the formula as it's written. A relative one has the largest as 100, and is null where symmetry forbids the line. Brackets give the direction of the field that is absorbed. Only the main shares of the kinetic energy are given.", "The remaining notes are on the crystal's structure and ground state.", "The gap in r²SCAN is typically 20 to 30% too narrow, by our tests."], "caution": "Some of these results are doubtful; see the notes after them.", "values": {"infrared_active_lines": 24, "strongest_line_cm-1": 500, "its_intensity_km_per_mol": 1374, "total_intensity_km_per_mol": 9147, "highest_polar_longitudinal_frequency_cm-1": 741, "lines": [{"frequency_cm-1": 84, "symmetry": "Au (∥ b)", "relative_intensity": 0, "raman_active": false, "kinetic_energy": "Sr 97%"}, {"frequency_cm-1": 85, "symmetry": "Bu (⊥ b)", "relative_intensity": 4, "raman_active": false, "kinetic_energy": "Sr 90%"}, {"frequency_cm-1": 89, "symmetry": "Ag", "relative_intensity": null, "raman_active": true, "kinetic_energy": "Sr 96%"}, {"frequency_cm-1": 90, "symmetry": "Bg", "relative_intensity": null, "raman_active": true, "kinetic_energy": "Sr 97%"}, {"frequency_cm-1": 112, "symmetry": "Ag", "relative_intensity": null, "raman_active": true, "kinetic_energy": "Sr 90%"}, {"frequency_cm-1": 115, "symmetry": "Bu (⊥ b)", "relative_intensity": 2, "raman_active": false, "kinetic_energy": "Sr 97%"}, {"frequency_cm-1": 127, "symmetry": "Bg", "relative_intensity": null, "raman_active": true, "kinetic_energy": "Sr 99%"}, {"frequency_cm-1": 135, "symmetry": "Au (∥ b)", "relative_intensity": 3, "raman_active": false, "kinetic_energy": "Sr 91%"}, {"frequency_cm-1": 141, "symmetry": "Bu (⊥ b)", "relative_intensity": 25, "raman_active": false, "kinetic_energy": "Sr 55%, N 24%, Al 21%"}, {"frequency_cm-1": 145, "symmetry": "Bg", "relative_intensity": null, "raman_active": true, "kinetic_energy": "Sr 99%"}, {"frequency_cm-1": 163, "symmetry": "Bg", "relative_intensity": null, "raman_active": true, "kinetic_energy": "Sr 98%"}, {"frequency_cm-1": 164, "symmetry": "Au (∥ b)", "relative_intensity": 4, "raman_active": false, "kinetic_energy": "Sr 92%"}, {"frequency_cm-1": 166, "symmetry": "Ag", "relative_intensity": null, "raman_active": true, "kinetic_energy": "Sr 97%"}, {"frequency_cm-1": 169, "symmetry": "Ag", "relative_intensity": null, "raman_active": true, "kinetic_energy": "Sr 94%"}, {"frequency_cm-1": 176, "symmetry": "Bg", "relative_intensity": null, "raman_active": true, "kinetic_energy": "Sr 95%"}, {"frequency_cm-1": 185, "symmetry": "Bu (⊥ b)", "relative_intensity": 27, "raman_active": false, "kinetic_energy": "Sr 66%, N 20%"}, {"frequency_cm-1": 202, "symmetry": "Au (∥ b)", "relative_intensity": 45, "raman_active": false, "kinetic_energy": "Sr 37%, N 34%, Al 29%"}, {"frequency_cm-1": 240, "symmetry": "Bu (⊥ b)", "relative_intensity": 63, "raman_active": false, "kinetic_energy": "N 43%, Sr 38%, Al 18%"}, {"frequency_cm-1": 255, "symmetry": "Ag", "relative_intensity": null, "raman_active": true, "kinetic_energy": "Al 56%, N 40%"}, {"frequency_cm-1": 272, "symmetry": "Bg", "relative_intensity": null, "raman_active": true, "kinetic_energy": "N 96%"}, {"frequency_cm-1": 273, "symmetry": "Ag", "relative_intensity": null, "raman_active": true, "kinetic_energy": "N 59%, Al 27%"}, {"frequency_cm-1": 277, "symmetry": "Au (∥ b)", "relative_intensity": 6, "raman_active": false, "kinetic_energy": "N 68%, Al 29%"}, {"frequency_cm-1": 279, "symmetry": "Bu (⊥ b)", "relative_intensity": 13, "raman_active": false, "kinetic_energy": "N 68%, Al 24%"}, {"frequency_cm-1": 305, "symmetry": "Au (∥ b)", "relative_intensity": 4, "raman_active": false, "kinetic_energy": "N 54%, Al 42%"}, {"frequency_cm-1": 321, "symmetry": "Ag", "relative_intensity": null, "raman_active": true, "kinetic_energy": "N 98%"}, {"frequency_cm-1": 331, "symmetry": "Bg", "relative_intensity": null, "raman_active": true, "kinetic_energy": "N 60%, Al 38%"}, {"frequency_cm-1": 366, "symmetry": "Bu (⊥ b)", "relative_intensity": 0, "raman_active": false, "kinetic_energy": "N 77%, Al 21%"}, {"frequency_cm-1": 381, "symmetry": "Bg", "relative_intensity": null, "raman_active": true, "kinetic_energy": "N 60%, Al 36%"}, {"frequency_cm-1": 386, "symmetry": "Au (∥ b)", "relative_intensity": 2, "raman_active": false, "kinetic_energy": "N 97%"}, {"frequency_cm-1": 398, "symmetry": "Bg", "relative_intensity": null, "raman_active": true, "kinetic_energy": "N 56%, Al 43%"}, {"frequency_cm-1": 418, "symmetry": "Ag", "relative_intensity": null, "raman_active": true, "kinetic_energy": "N 64%, Al 35%"}, {"frequency_cm-1": 434, "symmetry": "Bu (⊥ b)", "relative_intensity": 5, "raman_active": false, "kinetic_energy": "N 77%, Al 23%"}, {"frequency_cm-1": 443, "symmetry": "Ag", "relative_intensity": null, "raman_active": true, "kinetic_energy": "Al 60%, N 39%", "motion": "stretches Al–N"}, {"frequency_cm-1": 457, "symmetry": "Bu (⊥ b)", "relative_intensity": 73, "raman_active": false, "kinetic_energy": "N 63%, Al 37%"}, {"frequency_cm-1": 457, "symmetry": "Bg", "relative_intensity": null, "raman_active": true, "kinetic_energy": "Al 87%"}, {"frequency_cm-1": 463, "symmetry": "Bg", "relative_intensity": null, "raman_active": true, "kinetic_energy": "N 77%, Al 22%", "motion": "stretches Al–N"}, {"frequency_cm-1": 471, "symmetry": "Au (∥ b)", "relative_intensity": 18, "raman_active": false, "kinetic_energy": "N 79%, Al 20%"}, {"frequency_cm-1": 500, "symmetry": "Au (∥ b)", "relative_intensity": 100, "raman_active": false, "kinetic_energy": "N 57%, Al 43%", "motion": "stretches Al–N"}, {"frequency_cm-1": 503, "symmetry": "Ag", "relative_intensity": null, "raman_active": true, "kinetic_energy": "N 71%, Al 29%"}, {"frequency_cm-1": 517, "symmetry": "Au (∥ b)", "relative_intensity": 36, "raman_active": false, "kinetic_energy": "Al 65%, N 34%", "motion": "stretches Al–N"}, {"frequency_cm-1": 537, "symmetry": "Bg", "relative_intensity": null, "raman_active": true, "kinetic_energy": "N 57%, Al 42%", "motion": "stretches Al–N"}, {"frequency_cm-1": 550, "symmetry": "Ag", "relative_intensity": null, "raman_active": true, "kinetic_energy": "N 57%, Al 43%"}, {"frequency_cm-1": 555, "symmetry": "Bu (⊥ b)", "relative_intensity": 75, "raman_active": false, "kinetic_energy": "Al 54%, N 45%", "motion": "stretches Al–N"}, {"frequency_cm-1": 580, "symmetry": "Bg", "relative_intensity": null, "raman_active": true, "kinetic_energy": "N 93%", "motion": "stretches Al–N"}, {"frequency_cm-1": 586, "symmetry": "Bu (⊥ b)", "relative_intensity": 50, "raman_active": false, "kinetic_energy": "N 66%, Al 33%", "motion": "stretches Al–N"}, {"frequency_cm-1": 592, "symmetry": "Au (∥ b)", "relative_intensity": 0, "raman_active": false, "kinetic_energy": "N 58%, Al 41%", "motion": "stretches Al–N"}, {"frequency_cm-1": 598, "symmetry": "Ag", "relative_intensity": null, "raman_active": true, "kinetic_energy": "N 83%, Al 16%", "motion": "stretches Al–N"}, {"frequency_cm-1": 639, "symmetry": "Bu (⊥ b)", "relative_intensity": 87, "raman_active": false, "kinetic_energy": "N 81%, Al 19%", "motion": "stretches Al–N"}, {"frequency_cm-1": 642, "symmetry": "Ag", "relative_intensity": null, "raman_active": true, "kinetic_energy": "N 79%, Al 21%", "motion": "stretches Al–N"}, {"frequency_cm-1": 696, "symmetry": "Au (∥ b)", "relative_intensity": 25, "raman_active": false, "kinetic_energy": "N 96%", "motion": "stretches Al–N"}, {"frequency_cm-1": 720, "symmetry": "Bg", "relative_intensity": null, "raman_active": true, "kinetic_energy": "N 84%, Al 16%", "motion": "stretches Al–N"}]}, "structure": {"cell": {"a": 11.154, "b": 8.613, "c": 5.718, "beta": 93.56}, "sites": [["Sr", "4e", 0, 0.1022, 0.25], ["Sr", "8f", 0.1207, 0.3614, 0.5597], ["Al", "8f", 0.2082, 0.1183, 0.9239], ["N", "8f", 0.1281, 0.3102, 0.0178], ["N", "8f", 0.1726, 0.0631, 0.6033]], "relaxed_in": "r²SCAN", "starting_structure": "a calculated one from the Alexandria database"}, "ground_state": {"method": "r²SCAN", "program": "dft", "energy_above_hull_meV_per_atom": 49, "magnetic_order": "none"}, "notes_on_the_results": {"notes": ["The second strongest line, at 639 cm⁻¹, is 87% as strong as the strongest, so a small error could make them change places.", "The Born charges, as means over directions and each element's atoms, are 2.45 for Sr, 2.24 for Al and −2.96 for N. A line's dipole needn't follow from the mean Born charges, since their principal values run from 2.04 to 3.03 for Sr and from 1.83 to 2.65 for Al.", "The remaining notes are on the crystal's structure and ground state.", "The crystal lies 49 meV per atom above another structure of this formula, one from the Materials Project in space group Pnna."]}, "run_times": {"this_property": ["r²SCAN DFPT Γ-point phonons, permittivity and Born charges with their ground state (18 atoms, 60 k-points, further k-points of its own for the field's response): 92 s on 16 vCPUs (Intel Xeon)."]}}